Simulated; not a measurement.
{"formula": "HgP2", "space_group": "R3m", "property": "spontaneous polarisation and its reversal", "method": {"name": "r²SCAN+rVV10, by the Berry phase along a path from a relaxed non-polar structure, at 0 K", "program": "The DFT code, with our own scripts for that structure, the path, the branch and the barrier", "known_error": "In our tests on 22 ferroelectric phases, the polarisation at 0 K was typically 28% from the one measured at finite temperature and usually too high, by half or more in all five with barriers under 5 meV per atom. At worst it was 6.6 times the measured one in SrBi₂Ta₂O₉ and 3.5 times in Sn₂P₂S₆, or 1.9 and 2.3 times other published values, which we took up only after seeing those misses. No measurement tests the barrier or the field."}, "notes": ["The polarisation is the change from the reference, a non-polar structure halfway to the reversed crystal, on the one branch that the Berry phase follows over 6 points of a path from there to the crystal, which are interpolated and not relaxed. It is the charge that this route carries, and one that moves other atoms, or turns whole molecules, can give another size or the opposite sign.", "The reference was relaxed with its symmetry held, and is given with its own axes, origin and order of sites.", "Spin–orbit coupling, which the path leaves out, may narrow the gap along it, and if it closes the gap the polarisation doesn't hold.", "The tests that give the known error had no compound of Hg.", "The remaining notes are on the crystal's structure and ground state.", "Without spin–orbit coupling, a narrow gap in r²SCAN+rVV10 of a compound of Sb, Te, Hg or Tl can be too wide as well as too narrow."], "caution": "Some of these results are doubtful; see the notes after them.", "structure": {"cell": {"a": 3.263, "c": 22.164}, "sites": [["Hg", "3a", 0, 0, 0], ["P", "3a", 0, 0, 0.1975], ["P", "3a", 0, 0, 0.4753]], "relaxed_in": "r²SCAN+rVV10", "starting_structure": "a calculated one from the Alexandria database"}, "values": {"spontaneous_polarisation_μC_per_cm2": 1.6, "switching_barrier_upper_bound_meV_per_atom": 3.4, "polar_well_depth_upper_bound_meV_per_atom": 2.2, "ideal_switching_field_upper_bound_MV_per_cm": null, "its_components_along_the_axes_μC_per_cm2": {"c": 1.6}, "quanta_between_branches_μC_per_cm2": {"c": 521}, "shifts_along_the_polarisation_Å": {"Hg": -0.07, "P1": 0.01, "P2": -0.01}, "reference_band_gap_eV": 0.25, "reference_energy_above_the_crystal_meV_per_atom": 2.2, "reference_structure": {"space_group": "P-3m1", "cell": {"a": 3.263, "c": 7.433}, "sites": [["Hg", "1a", 0, 0, 0], ["P", "2d", "1/3", "2/3", 0.4174]]}}, "ground_state": {"method": "r²SCAN+rVV10", "program": "dft", "energy_above_hull_meV_per_atom": 41, "magnetic_order": "none"}, "notes_on_the_results": {"notes": ["The shifts of the crystal's sites run from the reference to the crystal, and are measured from the mean of the P atoms. The largest shift in any direction is 0.94 Å, of Hg.", "The path has a hump, 46% of the way from the crystal to the reference. It may be far smaller or absent on a better path, and another route could be easier. Without the hump, the barrier would be the reference's own height.", "No switching field is given, since that needs a clear barrier, and a polarisation that is sizeable and grows steadily all along the path.", "The path has a gap at every point that was calculated.", "The search went on to far references, which take a large shear, or a shift of over 1.2 Å for some atom or 0.56 Å as a root mean square, but any that DFT was given couldn't be relaxed, or changed too far as it relaxed.", "The remaining notes are on the crystal's structure and ground state.", "Another structure of this formula, one built by analogy with a form of CdP₂, in space group Pna2_1, lies 37 meV per atom below the crystal."]}, "run_times": {"this_property": ["r²SCAN+rVV10 relaxation, 4 runs (3 atoms): from 14 s (300 k-points, 9 steps) to 38 s (300 k-points, 18 steps) on 4 vCPUs (AMD EPYC), summing to 83 s.", "r²SCAN+rVV10 relaxation, 2 runs (3 atoms, 7 steps): 8 s (3,468 k-points) and 10 s (576 k-points) on 16 vCPUs (AMD EPYC).", "r²SCAN+rVV10 single point with band energies, 2 runs (3 atoms, 360 k-points): 9 s (bands at 57 k-points) and 13 s (bands at 419 k-points) on 4 vCPUs (AMD EPYC).", "r²SCAN+rVV10 single point with Berry-phase polarisation, 5 runs (3 atoms, 14×14×14 k-mesh): 18 to 24 s each on 16 vCPUs (AMD EPYC), summing to 1.9 min.", "r²SCAN+rVV10 single point with Berry-phase polarisation (3 atoms, 14×14×14 k-mesh): 33 s on 4 vCPUs (AMD EPYC).", "Together these used 44 vCPU-minutes."]}}